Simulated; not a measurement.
{"formula": "Al5C3N", "space_group": "P6_3mc", "property": "self-trapping of a carrier as a small polaron", "of": {"carrier": "electron"}, "method": {"name": "r²SCAN supercell at one k-point, searched from several distortions in PBEsol, with the carrier's self-interaction avoided by taking its energy from an orbital of the distorted, neutral cell and its forces from a run with a twentieth of it, and corrected for the cell's size", "program": "VASP 6.6.1, with our DFT code for the permittivities, and pydefect 0.10.1 for the correction", "known_error": "In 34 cases in oxides and halides, of which only three were free holes, it agreed with measurement on whether a carrier traps itself."}, "notes": ["The remaining notes are on the crystal's structure and ground state.", "A real form can lie above another if it is made at high pressure or temperature. DFT can also misrank two forms, as r²SCAN puts rutile above anatase, and hcp Co above bcc.", "The gap in r²SCAN is typically 20 to 30% too narrow, by our tests."], "caution": "Some of these results are doubtful; see the notes after them.", "structure": {"cell": {"a": 3.289, "c": 21.682}, "sites": [["Al", "2a", 0, 0, 0], ["Al", "2a", 0, 0, 0.1883], ["Al", "2b", "1/3", "2/3", 0.0846], ["Al", "2b", "1/3", "2/3", 0.3028], ["Al", "2b", "1/3", "2/3", 0.8946], ["C", "2a", 0, 0, 0.0985], ["C", "2a", 0, 0, 0.3455], ["C", "2b", "1/3", "2/3", 0.9817], ["N", "2b", "1/3", "2/3", 0.218]], "relaxed_in": "r²SCAN", "starting_structure": "a measured one from the Crystallography Open Database"}, "values": {"trapping_energy_eV": null}, "ground_state": {"method": "r²SCAN", "program": "our DFT code", "energy_above_hull_meV_per_atom": 55, "magnetic_order": "none"}, "notes_on_the_results": {"notes": ["The supercell has 126 atoms, and its images lie 8.7 Å apart. In that cell, at one mean-value k-point, away from Γ, VASP relaxed four starting distortions with PBEsol. In r²SCAN, at that k-point, the undistorted cell's lowest empty orbital is 58% on Al, 35% on C and 7% on N, counting only what lies within spheres about the atoms, which would miss much of it if it is s-like. The electron's level is the energy of the lowest empty orbital of the distorted, neutral cell.", "Self-trapping energy: not settled, since from one starting structure its level reached the other band edge, which a semilocal gap puts too near, and the method can't follow it there.", "No starting structure that finished left the electron localised.", "The remaining notes are on the crystal's structure and ground state.", "Another structure of this formula, one from the Materials Project in space group P6_3/mmc, lies 9 meV per atom below the crystal."]}, "run_times": {"this_property": ["Our DFT code, r²SCAN single point (18 atoms, 98 k-points): 10 s on 4 vCPUs (AMD EPYC).", "Our DFT code, r²SCAN DFPT Γ-point phonons, permittivity and Born charges with their ground state (18 atoms, 128 k-points, further k-points of its own for the field's response): 39 s on 16 vCPUs (AMD EPYC).", "pydefect, finite-size charge corrections: 4 s on 4 vCPUs (AMD EPYC)."]}}